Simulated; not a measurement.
{"formula": "Ge(SO3)2", "space_group": "P2_1/c", "property": "point defect", "of": {"defect": "F on O's site", "site": ["O", "4e", 0.3035, 0.7152, 0.5857]}, "method": {"name": "DD-RSH-CAM supercell at one k-point, with the atoms held where r²SCAN left them after a search in PBEsol, and corrected for its size", "program": "VASP 6.6.1, with our DFT code for the band gap and the permittivities, and pydefect 0.10.1 for the correction", "known_error": "Seventeen donors' levels were 0.19 eV from measured ones on average, but the six deeper than 0.1 eV were 0.4 off and the worst 1.7."}, "notes": ["Charges from +1 to −1 were calculated, in a supercell of 72 atoms whose images lie 9.8 Å apart. There, at one mean-value k-point, away from Γ, VASP relaxed twelve defect structures with PBEsol, and then, with r²SCAN, the best at each charge that the defect held. A relaxation stops, often at its first step in the second functional, once it is predicted to gain under 4 meV more in the first or 8 meV in the second, and that gain is counted. One that runs out of steps may have up to 50 meV left. The size correction (after Kumagai and Oba) uses a static permittivity of 6.0 to 8.7 by axis. Of three sites it is on the one that is lowest at a charge of +1, by 0.01 and 0.14 eV in PBEsol. Its other charges were started only there, and on another site its levels may differ.", "Only the nearest neighbours are listed, so longer bonds may be left out.", "In our tests on nine oxides of Zn, Cd or main-group metals, DD-RSH-CAM's gap was always wider than the measured one, by 0.7 eV on average. So this gap may be too wide, and levels may lie nearer one edge or both than is given.", "The remaining notes are on the crystal's structure and ground state.", "The gap in r²SCAN is typically 20 to 30% too narrow, by our tests."], "caution": "Some of these results are doubtful; see the notes after them.", "structure": {"cell": {"a": 4.907, "b": 6.643, "c": 8.67, "beta": 123.88}, "sites": [["Ge", "2a", 0, 0, 0], ["S", "4e", 0.32, 0.1866, 0.8086], ["O", "4e", 0.206, 0.0934, 0.2457], ["O", "4e", 0.2771, 0.1717, 0.9733], ["O", "4e", 0.3035, 0.7152, 0.5857]], "relaxed_in": "r²SCAN", "starting_structure": "a guess, made by putting other elements into another crystal's structure, and relaxing or resizing it with learned potentials"}, "values": {"host_band_gap_eV": 7.27, "stable_charges": [1, 0, -1], "transition_levels": [{"charges": "+1/0", "above_valence_band_eV": 3.55, "below_conduction_band_eV": 3.72}, {"charges": "0/-1", "above_valence_band_eV": 5.64, "below_conduction_band_eV": 1.63}]}, "ground_state": {"method": "r²SCAN", "program": "our DFT code", "energy_above_hull_meV_per_atom": 32, "magnetic_order": "none"}, "notes_on_the_results": {"notes": ["VASP then ran DD-RSH-CAM on three of the defect's structures and on the perfect cell, with the atoms held. Those are the states that were stable in r²SCAN or might become so, and the hybrid hasn't tested any other charge. The valence-band top is the perfect cell's highest level, moved by r²SCAN's step from its k-point to the true top, and the gap of 7.3 eV is DD-RSH-CAM's by our DFT code. DD-RSH-CAM's share of exact exchange falls from 100% at short range to 33% at long range, which is the inverse of the crystal's electronic permittivity, and is half way between at 0.3 Å.", "As the Fermi level rises through the gap, the defect's charge goes from +1 to 0, then −1. (+1/0) lies 3.55 eV above the valence-band top and 3.72 eV below the conduction-band bottom. (0/−1) lies 5.64 eV above the valence-band top and 1.63 eV below the conduction-band bottom.", "Counting from the valence-band top, the study from r²SCAN's energies, in HSE06's gap of 5.1 eV, has (+1/0) at 2.39 eV; (0/−1) at 4.23 eV. That puts (+1/0) 2.68 eV and (0/−1) 0.84 eV below HSE06's conduction-band bottom.", "At a charge of +1, it has 1 S at 1.72 Å and 1 Ge at 2.14 Å, where O had 1 S at 1.55 Å and 1 Ge at 1.89 Å. At a charge of 0, with one unpaired electron and 63% of the atoms' spin on one S, it has 1 Ge at 1.77 Å, where O had 1 S at 1.55 Å and 1 Ge at 1.89 Å (of which 1 S is now 2.46 Å away), and lies 0.3 Å off the site. At a charge of −1, it has 1 Ge at 1.76 Å, where O had 1 S at 1.55 Å and 1 Ge at 1.89 Å (of which 1 S is now 2.66 Å away), and lies 0.5 Å off the site.", "At a charge of −1, DD-RSH-CAM leaves a force of 1.5 eV/Å, net of any in the perfect cell, on an atom, so that state might gain up to some tenths of an eV by relaxing."]}, "run_times": {"this_property": ["Our DFT code, r²SCAN DFPT permittivity and Born charges with their ground state (18 atoms, 48 k-points, further k-points of its own for the field's response): 20 s on 16 vCPUs (Intel Xeon).", "Our DFT code, RPA@r²SCAN dielectric matrix at one q-point with its ground state (18 atoms, 2 k-points, 979 empty bands, 150 eV screening cutoff): 15 s on 16 vCPUs (AMD EPYC).", "Our DFT code, DD-RSH-CAM single point (18 atoms, 24 k-points): 38 s on 16 vCPUs (AMD EPYC).", "Our DFT code, DD-RSH-CAM's screened stand-in single point with band energies (18 atoms, 24 k-points, bands at 1 k-point): 39 s on 16 vCPUs (AMD EPYC).", "Our DFT code, r²SCAN single point (18 atoms, 48 k-points): 13 s on 4 vCPUs (Intel Xeon).", "Our DFT code, HSE06 single point with band energies (18 atoms, 24 k-points, bands at 1 k-point): 39 s on 16 vCPUs (AMD EPYC).", "Our DFT code, r²SCAN single point with band energies (18 atoms, 72 k-points, bands at 4 k-points): 13 s on 4 vCPUs (AMD EPYC).", "Our DFT code, r²SCAN DFPT Γ-point phonons, permittivity and Born charges with their ground state (18 atoms, 48 k-points, further k-points of its own for the field's response): 35 s on 16 vCPUs (AMD EPYC).", "pydefect, finite-size charge corrections, 13 runs: 2 to 4 s each on 4 vCPUs, summing to 32 s.", "Its runs, timed or not, include those on the perfect crystal, and the semilocal search for the defect's structures."]}}